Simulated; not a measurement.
{"formula": "MgBr2·6H2O", "space_group": "C2/m", "property": "spin–orbit splittings at the band edges", "method": {"name": "r²SCAN with spin–orbit coupling", "program": "dft", "known_error": "In our tests on 11 semiconductors with no atom heavier than tellurium, r²SCAN's split-off energies were typically 5% under the measured ones (in Carrier and Wei, arXiv:cond-mat/0403409), while its gaps are usually too narrow, and its spin splittings have had only one test against measurement (Sakano et al., arXiv:1205.3005)."}, "notes": ["The bands, and so the gap, were made self-consistent with spin–orbit coupling, with no atom moved.", "The crystal has an inversion, which with time reversal keeps every level twofold, so no band's spins are split.", "Coordinates of k are in the reciprocal axes of the conventional cell.", "The remaining notes are on the crystal's structure and ground state.", "In a crystal of molecules, the gap in r²SCAN+rVV10 was typically 35 to 45% narrower than by G₀W₀ in our tests."], "values": {"r²SCAN_gap_without_the_coupling_eV": 4.91, "r²SCAN_gap_with_the_coupling_eV": 4.85, "valence_top_at": "zone-boundary point k = (0, 0, 0.5)", "conduction_bottom_at": "Γ", "valence_spin_splitting_meV": 0, "valence_spin_splitting_coefficient_α_eV_Å": 0, "conduction_spin_splitting_meV": 0, "conduction_spin_splitting_coefficient_α_eV_Å": 0}, "structure": {"cell": {"a": 10.143, "b": 7.033, "c": 6.25, "beta": 92.86}, "sites": [["Mg", "2a", 0, 0, 0], ["O", "4i", 0.1946, 0, 0.1089], ["O", "8j", 0.047, 0.211, 0.7881], ["H", "4i", 0.2324, 0, 0.2553], ["H", "4i", 0.2669, 0, 1.0134], ["H", "8j", 0.0182, 0.299, 0.2756], ["H", "8j", 0.1185, 0.2001, 0.6914], ["Br", "4i", 0.315, 0, 0.6094]], "relaxed_in": "r²SCAN+rVV10", "starting_structure": "a calculated one from the Materials Project"}, "ground_state": {"method": "r²SCAN+rVV10", "program": "dft", "energy_above_hull_meV_per_atom": 0, "magnetic_order": "none"}, "notes_on_the_results": {"notes": ["Without the coupling, neither edge is a threefold level that lies clear of the other bands, so no split-off energy is given."]}, "run_times": {"this_property": ["r²SCAN single point (21 atoms, 48 k-points): 8 s on 4 vCPUs (AMD EPYC).", "r²SCAN single point (21 atoms, 180 k-points): 7 s on 16 vCPUs (AMD EPYC).", "r²SCAN single point with band energies (21 atoms, 48 k-points, bands at 98 k-points): 9 s on 16 vCPUs (AMD EPYC).", "r²SCAN single point with band energies (21 atoms, 48 k-points, bands at 20 k-points): 8 s on 4 vCPUs (AMD EPYC).", "r²SCAN+SOC single point with band energies (21 atoms, 48 k-points, with a search for the band edges over many further k-points): 9 s on 16 vCPUs (AMD EPYC).", "Together these used 7.7 vCPU-minutes."]}}